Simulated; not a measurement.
{"formula": "C3H5CuIN3S", "space_group": "P2_1/c", "property": "effective masses", "method": {"name": "r²SCAN+rVV10 without spin–orbit coupling or phonons, as the bare bands' conductivity masses, averaged over each edge's carriers at 300 K", "program": "The DFT code and BoltzTraP2 26.3.1"}, "notes": ["A carrier's mass is the harmonic mean over directions.", "The distance to the next band is the least at one k-point, among the states within 0.1 eV of the edge.", "A density-of-states mass gives the effective density of states at 300 K, and can lie under the conductivity mass where a band isn't parabolic.", "Spin–orbit coupling on its heavy atoms can change the masses markedly.", "Values are capped at 50 mₑ. A heavier mass is only rough, and the interpolation's noise can make it far too light.", "Coordinates of k are in the reciprocal axes of the conventional cell.", "The remaining notes are on the crystal's structure and ground state.", "r²SCAN binds monovalent Cu in halides too weakly against divalent Cu and the metal, by 0.3 to 0.5 eV for each Cu atom in our tests against measurement. So it makes the real CuCl, CuBr and CuI unstable, and halides with less Cu too stable.", "r²SCAN+rVV10 puts Cu's and Ag's filled d levels too high, so such a compound's gap is typically 0.6 to 1.1 eV too narrow, and can close."], "caution": "Some of these results are doubtful; see the notes after them.", "structure": {"cell": {"a": 5.662, "b": 13.086, "c": 10.913, "beta": 114.9}, "sites": [["Cu", "4e", 0.2288, 0.0009, 0.4871], ["C", "4e", 0.2505, 0.7212, 0.2349], ["C", "4e", 0.3739, 0.1155, 0.254], ["C", "4e", 0.4099, 0.133, 0.0628], ["N", "4e", 0.1868, 0.0647, 0.1528], ["N", "4e", 0.2075, 0.0744, 0.0335], ["N", "4e", 0.4826, 0.6603, 0.3047], ["H", "4e", 0.0497, 0.0168, 0.1581], ["H", "4e", 0.1689, 0.7403, 0.3061], ["H", "4e", 0.1101, 0.6774, 0.1506], ["H", "4e", 0.3005, 0.7083, 0.6978], ["H", "4e", 0.4832, 0.1583, 0.9914], ["S", "4e", 0.4367, 0.1242, 0.4203], ["I", "4e", 0.179, 0.0893, 0.6921]], "relaxed_in": "r²SCAN+rVV10", "starting_structure": "a measured one from the Crystallography Open Database"}, "values": {"electron_mass_mₑ": 3.5, "electron_masses_by_direction_mₑ": {"at 6° from the normal to the ab plane": 1.7, "along b": 5.5, "at 6° from a": 12}, "electron_density_of_states_mass_mₑ": 5.3, "effective_density_of_conduction_states_at_300_K_per_cm3": 3e+20, "conduction_bottom_at": "near k = (0.31, 0, −0.24)", "distance_to_the_next_conduction_band_eV": 0.0, "hole_mass_mₑ": 25, "hole_masses_by_direction_mₑ": {"at 5° from a": 13, "at 5° from the normal to the ab plane": 43, "along b": "over 50"}, "hole_density_of_states_mass_mₑ": 21, "effective_density_of_valence_states_at_300_K_per_cm3": 2.4e+21, "valence_top_at": "Γ", "distance_to_the_next_valence_band_eV": 0.0}, "ground_state": {"method": "r²SCAN+rVV10", "program": "dft", "energy_above_hull_meV_per_atom": 214, "magnetic_order": "none"}, "notes_on_the_results": {"notes": ["Holes, whose edge lies at Γ: 12.9 mₑ at 5° from a, 42.8 at 5° from the normal to the ab plane and 51 along b, with a harmonic mean of 24.8. Their density-of-states mass, with all bands and valleys, is 20.9 mₑ. At the edge's own wavevector, the next band lies 0.02 eV lower. Among the states within 0.1 eV of the edge, that vertical distance falls to zero.", "With spin–orbit coupling the valence top is at the zone-boundary point k = (0.5, 0, 0), so the holes' masses may differ from these."], "on_the_method": {"known_error": "We have no test on bands as narrow as its electrons' and holes', whose masses depend strongly on the functional, and whose real carriers often hop as small polarons."}}, "run_times": {"this_property": ["r²SCAN+rVV10 single point with band energies, 6 runs (56 atoms, 20 k-points): from 9 s (bands at 2 k-points) to 2.5 min (bands at 320 k-points) on 16 vCPUs (AMD EPYC), summing to 7.7 min.", "BoltzTraP2, band interpolation and Boltzmann transport (56 atoms, 12 bands, 486 irreducible k-points): 6 s on 4 vCPUs (AMD EPYC).", "Together these used 2.1 vCPU-hours."]}}